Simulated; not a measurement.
{"formula": "Ni2ScSbO6", "space_group": "R3", "property": "effective masses", "method": {"name": "r²SCAN+U without spin–orbit coupling or phonons, as the bare bands' conductivity masses, averaged over each edge's carriers at 300 K", "program": "The DFT code and BoltzTraP2 26.3.1"}, "notes": ["A carrier's mass is the harmonic mean over directions.", "The distance to the next band is the least at one k-point, among the states within 0.1 eV of the edge.", "A density-of-states mass is that of one band with both spins which would hold as many carriers.", "The moments are held in their order, which a real crystal may have lost at 300 K. Another order, even of nearly the same energy, can halve or double a heavy mass.", "These masses can depend strongly on the U, and with the same U two codes differed by a quarter in one of our tests. Real carriers in such a crystal may hop as small polarons, which are left out.", "Coordinates of k are in the reciprocal axes of the conventional cell.", "The remaining notes are on the crystal's structure and ground state.", "In our tests on oxides of divalent Mn or Ni, the gap in r²SCAN with a U was mostly too narrow, by up to 1.8 eV.", "r²SCAN+U can choose the wrong magnetic order, or give one to a crystal that really has none."], "caution": "Some of these results are doubtful; see the notes after them.", "values": {"electron_mass_mₑ": 0.5, "electron_masses_by_direction_mₑ": {"in the ab plane": 0.48, "along c": 0.53}, "electron_density_of_states_mass_mₑ": 0.4, "effective_density_of_conduction_states_at_300_K_per_cm3": 6.2e+18, "conduction_bottom_at": "Γ", "distance_to_the_next_conduction_band_of_its_spin_eV": 0.63, "distance_to_the_conduction_bottom_of_the_other_spin_eV": 0.02, "hole_mass_mₑ": 6.1, "hole_masses_by_direction_mₑ": {"in the ab plane": 7.4, "along c": 4.5}, "hole_density_of_states_mass_mₑ": 15, "effective_density_of_valence_states_at_300_K_per_cm3": 1.5e+21, "valence_top_at": "near k = (0.52, −0.18, 0.13)", "distance_to_the_next_valence_band_of_its_spin_eV": 0.0, "distance_to_the_valence_top_of_the_other_spin_eV": 0.06}, "structure": {"cell": {"a": 5.174, "c": 14.067}, "sites": [["Ni", "3a", 0, 0, 0], ["Ni", "3a", 0, 0, 0.4951], ["Sc", "3a", 0, 0, 0.2033], ["Sb", "3a", 0, 0, 0.6967], ["O", "9b", 0.0298, 0.3472, 0.7642], ["O", "9b", 0.0375, 0.6667, 0.269]], "relaxed_in": "r²SCAN+U (U = 2.4 eV on Ni)", "starting_structure": "a calculated one from the Materials Project"}, "ground_state": {"method": "r²SCAN+U", "program": "dft", "energy_above_hull_meV_per_atom": 0, "magnetic_order": "ferrimagnetic"}, "notes_on_the_results": {"notes": ["The remaining notes are on the crystal's structure and ground state.", "Its opposed Ni moments are equal, as in an antiferromagnet, and it counts as ferrimagnetic only because no symmetry relates their sites."], "on_the_method": {"known_error": "We have no test on magnets or on bands as narrow as its holes', whose masses depend strongly on the functional and the U, and whose real carriers often hop as small polarons."}}, "run_times": {"this_property": ["r²SCAN+U single point with band energies, 5 runs (10 atoms, 7×7×7 k-mesh, spin-polarised): from 23 s (bands at 78 k-points) to 69 s (bands at 320 k-points) on 16 vCPUs, summing to 3.8 min.", "r²SCAN+U single point with band energies (10 atoms, 7×7×7 k-mesh, bands at 1 k-point, spin-polarised): 47 s on 4 vCPUs (AMD EPYC).", "BoltzTraP2, band interpolation and Boltzmann transport (10 atoms, 6 bands, 608 irreducible k-points): 13 s on 4 vCPUs (AMD EPYC).", "Together these used 64 vCPU-minutes."]}}